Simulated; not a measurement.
{"material": "amorphous Zr₃₆Hf₂₃Al₂₂Si₁₉ oxynitride with 37% N", "family": "amorphous high-κ oxides", "design": {"base": "Zr", "second": "Si", "second_percent": 19, "third": "Hf", "third_percent": 23, "fourth": "Al", "fourth_percent": 22, "nitrogen": 37}, "nominal_atomic_percent": {"Al": 8.48, "Hf": 8.86, "N": 22.74, "O": 38.72, "Si": 7.32, "Zr": 13.87}, "method": "One cell of this glass, which learned potentials quenched from the melt and DFT then relaxed. One cell's values scatter about the glass's. Springs kept the hot anions from pairing. So fast a quench leaves more disorder than a real glass has, and the composition may really crystallise or unmix. VASP then calculated the cells in r²SCAN+rVV10 at one k-point, without spin. A cell counts as relaxed if no force is over 0.15 eV/Å. A learned potential proposes how the ions follow a strain or a field, and directions in which it slides are pinned. That can leave one cell's modulus a fifth too high. The moduli are Voigt's averages, an upper bound. Neighbours are counted within 1.32 times the cation's usual distance to its three nearest anions, and their means are over the cations. The mean bond length averages each kind of bond's median. The formation energy is from the elements' crystals and molecules, whose runs had their own cutoff and k-meshes, with no correction. The electrons' responses are plain r²SCAN's. The spectrum is of independent electrons on a finer mesh, with the empty bands raised by HSE06's shift. Tauc's line is fitted where α is 30,000 to 200,000 per cm, and no gap is given where it ends well below the cells' lowest transitions. The index is at 633 nm, from ε∞ in a finite field, with that spectrum's dispersion.", "check_against_measurements": {"summary": "Against measurements on dense films and bulk glasses of oxides and oxynitrides, this method's mean error, and its root-mean-square error in a change, were: density 1% low and 5% (45 cases); Young's modulus 18% low and 21% (29 cases); index 1% high and 3% (34 cases); dielectric constant κ 3% low and 37% (76 cases); Tauc gap 13% low and 23% (31 cases, and 1 with no value). Over amorphous materials of all sorts, they were 1% high and 2% for 50 bond lengths, and 1% high and 13% for 53 coordination numbers. No formation energy or thermal conductivity was compared.", "properties": {"density": {"bar": "met", "least_change_taken_as_resolved": "12%"}, "Young's modulus": {"bar": "missed, with an error in a change of 21% (23% among films), against a bar of 11% and 64% for predicting no change", "least_change_taken_as_resolved": "26%"}, "refractive index": {"bar": "missed, with an error in a change of 4.1% among films, against a bar of 3.5% and 19% for predicting no change", "least_change_taken_as_resolved": "7%"}, "dielectric constant κ": {"bar": "missed, with an error in a change of 37% (45% among films), against a bar of 15% and 90% for predicting no change", "least_change_taken_as_resolved": "57%"}, "Tauc gap": {"bar": "missed, with an error in a change of 23%, against a bar of 9% and 39% for predicting no change", "least_change_taken_as_resolved": "26%"}, "mean bond length": {"bar": "missed, with an error in a change of 2.7% among films, against a bar of 2% and 22% for predicting no change", "least_change_taken_as_resolved": "4%"}, "mean coordination number": {"bar": "missed, with an error in a change of 13% (15% among films), against a bar of 10% and 69% for predicting no change", "least_change_taken_as_resolved": "17%"}}}, "known_limit": "In the comparison with measurements, five of nine films with much La or Zr had a calculated κ of 1.6 to 1.8 times the measured one, though two of LaLuO₃ had a third too little. So a rise in κ that comes from adding either may not be real.", "atoms_in_the_cell": {"Al": 8, "Hf": 9, "N": 22, "O": 39, "Si": 7, "Zr": 14}, "density_g_per_cm3": 5.616, "youngs_modulus_gpa": 114.328, "mean_coordination": 5.211, "mean_bond_length_angstrom": 2.031, "formation_energy_ev_per_atom": -2.671, "static_dielectric_constant": 18.444, "refractive_index": 2.178, "tauc_gap_ev": 3.926, "bulk_modulus_gpa": 109.467, "shear_modulus_gpa": 43.112, "electronic_dielectric_constant": 4.527, "hse06_gap_between_levels_at_gamma_ev": 4.125, "failures": [], "structure_from_the_learned_potential": {"cubic_cell_side_angstrom": 10.8, "positions_angstrom": {"Al": [[1.442, 10.7, 7.788], [1.709, 8.05, 7.919], [5.457, 9.084, 10.627], [6.934, 4.159, 7.613], [10.469, 1.256, 5.974], [8.899, 10.276, 4.183], [5.574, 5.885, 4.623], [2.272, 4.437, 6.434]], "Hf": [[6.536, 3.112, 4.734], [10.709, 7.842, 3.083], [7.22, 1.243, 7.133], [5.346, 10.196, 4.192], [6.413, 4.115, 1.677], [3.917, 2.096, 7.171], [8.247, 6.929, 5.432], [9.891, 3.981, 6.579], [1.092, 5.069, 9.851]], "N": [[10.248, 1.941, 7.705], [6.19, 2.163, 1.19], [10.178, 5.863, 10.525], [8.06, 7.614, 7.293], [1.825, 2.317, 2.628], [9.195, 7.762, 1.619], [7.148, 2.483, 8.851], [2.94, 2.963, 5.624], [5.561, 8.502, 8.854], [8.996, 8.924, 9.665], [1.929, 7.953, 3.9], [6.719, 10.489, 0.041], [1.18, 0.229, 5.8], [10.558, 2.772, 4.846], [9.582, 0.841, 2.972], [0.517, 2.939, 10.143], [3.258, 10.4, 3.661], [9.394, 8.518, 4.604], [0.956, 4.226, 7.771], [5.999, 5.386, 8.685], [10.29, 3.432, 2.108], [9.07, 0.975, 0.077]], "O": [[5.75, 2.856, 6.641], [5.895, 1.366, 4.116], [6.428, 7.649, 0.368], [4.758, 4.705, 0.902], [2.003, 4.951, 1.072], [6.62, 7.254, 4.188], [2.835, 9.455, 7.608], [3.893, 0.448, 6.007], [2.084, 1.607, 8.111], [5.59, 4.424, 3.563], [7.387, 10.02, 3.199], [1.263, 7.157, 9.311], [3.337, 5.576, 9.859], [5.188, 9.02, 2.462], [8.077, 4.073, 0.407], [5.348, 0.698, 8.153], [8.107, 10.791, 8.404], [8.014, 3.043, 3.315], [8.09, 2.846, 6.115], [9.002, 0.21, 5.854], [1.814, 0.035, 1.193], [4.521, 8.782, 5.507], [1.607, 5.263, 4.958], [0.333, 9.15, 7.556], [3.678, 9.361, 0.131], [3.588, 7.003, 1.516], [6.713, 5.167, 5.831], [3.669, 1.008, 10.307], [3.621, 5.056, 7.344], [4.353, 3.229, 9.008], [6.525, 10.319, 6.095], [9.576, 5.532, 5.455], [1.012, 8.403, 1.41], [7.455, 5.838, 2.203], [3.927, 6.236, 4.678], [8.675, 4.488, 8.128], [2.135, 7.327, 6.394], [10.741, 5.901, 2.942], [1.439, 10.328, 9.558]], "Si": [[4.403, 4.869, 8.738], [8.268, 10.449, 10.035], [3.475, 5.636, 0.742], [2.638, 10.632, 10.608], [0.802, 2.596, 8.482], [9.61, 2.514, 3.434], [2.428, 6.684, 4.912]], "Zr": [[4.992, 9.647, 7.307], [8.891, 2.949, 9.736], [9.327, 5.414, 1.505], [10.499, 7.938, 10.682], [0.381, 1.616, 1.207], [5.535, 1.723, 10.098], [2.999, 8.886, 2.165], [6.999, 7.155, 9.087], [9.138, 9.278, 7.418], [7.156, 7.915, 2.234], [7.607, 0.839, 1.709], [1.231, 4.164, 3.023], [2.372, 1.457, 4.415], [2.515, 9.431, 5.36]]}}, "structure_relaxed_by_dft": {"cubic_cell_side_angstrom": 10.773, "positions_angstrom": {"Al": [[1.394, 10.688, 7.761], [1.702, 8.047, 7.903], [5.425, 9.04, 10.622], [6.96, 4.102, 7.633], [10.444, 1.271, 5.943], [8.856, 10.254, 4.18], [5.53, 5.883, 4.597], [2.299, 4.434, 6.425]], "Hf": [[6.522, 3.142, 4.744], [10.656, 7.837, 3.084], [7.203, 1.222, 7.076], [5.341, 10.157, 4.188], [6.408, 4.086, 1.694], [3.917, 2.067, 7.148], [8.182, 6.895, 5.402], [9.895, 3.997, 6.566], [1.113, 5.072, 9.843]], "N": [[10.246, 1.906, 7.689], [6.174, 2.134, 1.191], [10.176, 5.862, 10.51], [8.007, 7.584, 7.255], [1.832, 2.314, 2.616], [9.161, 7.744, 1.606], [7.142, 2.467, 8.817], [2.969, 2.967, 5.595], [5.551, 8.465, 8.845], [8.929, 8.869, 9.607], [1.909, 7.933, 3.881], [6.688, 10.459, 0.028], [1.183, 0.249, 5.773], [10.528, 2.789, 4.822], [9.513, 0.849, 2.982], [0.519, 2.922, 10.126], [3.253, 10.361, 3.65], [9.346, 8.5, 4.617], [0.99, 4.202, 7.768], [6.018, 5.353, 8.674], [10.264, 3.417, 2.092], [9.058, 0.939, 0.077]], "O": [[5.744, 2.85, 6.636], [5.961, 1.347, 4.155], [6.403, 7.611, 0.366], [4.752, 4.647, 0.894], [2.006, 4.936, 1.084], [6.542, 7.275, 4.17], [2.817, 9.459, 7.596], [3.923, 0.444, 5.952], [2.097, 1.593, 8.089], [5.552, 4.413, 3.552], [7.362, 9.961, 3.19], [1.266, 7.134, 9.28], [3.347, 5.572, 9.839], [5.166, 9.046, 2.397], [8.062, 4.073, 0.407], [5.343, 0.68, 8.123], [8.092, 0.005, 8.373], [7.99, 3.104, 3.311], [8.078, 2.892, 6.137], [8.968, 0.239, 5.834], [1.83, 0.032, 1.203], [4.496, 8.745, 5.488], [1.568, 5.251, 4.979], [0.318, 9.128, 7.519], [3.638, 9.312, 0.091], [3.613, 6.976, 1.529], [6.696, 5.179, 5.784], [3.645, 1.001, 10.26], [3.633, 5.097, 7.317], [4.333, 3.224, 8.969], [6.54, 10.231, 6.086], [9.566, 5.55, 5.467], [0.994, 8.392, 1.409], [7.425, 5.823, 2.228], [3.877, 6.187, 4.648], [8.7, 4.463, 8.141], [2.122, 7.329, 6.376], [10.71, 5.895, 2.943], [1.385, 10.314, 9.539]], "Si": [[4.412, 4.87, 8.709], [8.238, 10.406, 9.997], [3.486, 5.61, 0.75], [2.616, 10.595, 10.563], [0.817, 2.584, 8.466], [9.568, 2.521, 3.418], [2.392, 6.67, 4.897]], "Zr": [[4.987, 9.592, 7.294], [8.88, 2.91, 9.73], [9.294, 5.406, 1.502], [10.469, 7.935, 10.64], [0.415, 1.631, 1.179], [5.511, 1.723, 10.069], [2.979, 8.87, 2.144], [7.009, 7.135, 9.07], [9.086, 9.251, 7.361], [7.117, 7.894, 2.225], [7.577, 0.801, 1.711], [1.21, 4.153, 3.052], [2.397, 1.444, 4.397], [2.5, 9.403, 5.356]]}}, "run_times": ["melt and quench on the learned potential PET-MAD-S 1.6 (with VASP's single points, to correct its pressure), 6 runs (96 to 104 atoms): 5,432 to 6,965 s each on 4 vCPUs (AMD EPYC).", "r²SCAN+rVV10 relaxation in VASP, 6 runs (96 to 104 atoms): 386 to 757 s each on 16 vCPUs (AMD EPYC).", "r²SCAN response to a field in VASP, 4 runs (96 to 101 atoms): 1,363 to 2,137 s each on 16 vCPUs (AMD EPYC, Intel Xeon).", "r²SCAN+rVV10 force constants in VASP, 4 runs (96 to 101 atoms): 455 to 682 s each on 16 vCPUs (AMD EPYC, Intel Xeon).", "r²SCAN+rVV10 elastic constants in VASP, 6 runs (96 to 104 atoms): 708 to 1,159 s each on 16 vCPUs (AMD EPYC, Intel Xeon).", "HSE06 levels in VASP, 4 runs (96 to 101 atoms): 198 to 301 s each on 16 vCPUs (AMD EPYC, Intel Xeon).", "r²SCAN optical spectrum in VASP, 4 runs (96 to 101 atoms): 498 to 830 s each on 16 vCPUs (AMD EPYC, Intel Xeon)."]}